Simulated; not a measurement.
{"formula": "ZrO2", "space_group": "P2_1/c", "property": "large polarons", "method": {"name": "r²SCAN, by Fröhlich's model and Feynman's solution of it, from the band masses, the Born charges and the vibrations at Γ", "program": "dft", "known_error": "In our tests on six simple semiconductors and halides, the electrons' coupling lay within 20% of the value that follows from measurements in five (listed by Devreese, arXiv:cond-mat/0004497) and was half of it in CuCl (whose measured phonon we took from memory), and holes, edges of d or f bands and compounds of Pb, Bi or Po weren't tested."}, "notes": ["Masses are in electron masses, at the polar phonons' energy from each band edge, and α is the Fröhlich coupling. The model leaves out short-range forces, which can trap a carrier whatever its α.", "Here k is in the reciprocal vectors of the cell that is given.", "The remaining notes are on the crystal's structure and ground state.", "The gap in r²SCAN is typically 20 to 30% too narrow, by our tests."], "caution": "The crystal's structure or ground state is in some doubt; see the notes after the results.", "values": {"electron_frohlich_coupling": 2.97, "electron_polaron_binding_meV": 258, "electron_polaron_mass_m_e": 4.5, "hole_frohlich_coupling": null, "hole_polaron_binding_meV": null, "hole_polaron_mass_m_e": null, "mean_longitudinal_polar_phonon_meV": 84}, "structure": {"cell": {"a": 5.154, "b": 5.226, "c": 5.331, "beta": 99.41}, "sites": [["Zr", "4e", 0.2239, 0.0421, 0.2903], ["O", "4e", 0.0503, 0.7573, 0.0222], ["O", "4e", 0.4311, 0.1671, 0.6554]], "relaxed_in": "r²SCAN", "starting_structure": "a calculated one from the Open Quantum Materials Database"}, "ground_state": {"method": "r²SCAN", "program": "dft", "energy_above_hull_meV_per_atom": 0, "magnetic_order": "none"}, "notes_on_the_results": {"notes": ["ε∞ is 4.85 and ε₀ is 20.1, and 1/ε∞ − 1/ε₀, as a mean over directions, is 0.156. The longitudinal polar modes that screen most lie between 69 and 98 meV.", "Electrons, at the zone-boundary point k = (0.5, 0, 0): the conductivity mass is 1.9, and α uses ⟨√m⟩² = 2.2. Summed over the polar modes, α is 2.97, and with a mean phonon of 83 meV the length √(ħ/2mω) is 4.6 Å. The polaron is bound by 258 meV, and its mass is 4.5. With the band's anisotropy, the coupling adds to the polaron's mass, to first order, as α = 3.92 would in a round band. By direction and band, the masses run from about 1.0 to 11 or more, so one mass stands for them only roughly. So heavy a carrier, with so short a length, may really be a small polaron, which this model doesn't describe. Many carriers would lie further from the edge than the band was followed, so the conductivity mass and the polaron's mass are rough. The band is no ellipsoid, and by a rough estimate its warping could change the polaron's mass by a tenth to a fifth.", "Holes, at Γ: the conductivity mass is 2.7, and α uses ⟨√m⟩² = 3.1. Summed over the polar modes, α is 3.55, and with a mean phonon of 84 meV the length √(ħ/2mω) is 3.8 Å. The polaron is bound by 312 meV, and its mass is 7.5. With the band's anisotropy, the coupling adds to the polaron's mass, to first order, as α = 4.43 would in a round band. By direction and band, the masses run from about 1.5 to 17 or more, so one mass stands for them only roughly. So heavy a carrier, with so short a length, may really be a small polaron, which this model doesn't describe. Many carriers would lie further from the edge than the band was followed, so the conductivity mass and the polaron's mass are rough. The band is no ellipsoid, and by a rough estimate its warping could change the polaron's mass by over a fifth. None of these numbers for the holes counts as a value, since in r²SCAN another valley, or a flat stretch of the band, lies within 0.05 eV of their edge, and the model leaves that out.", "Each band within 0.12 eV of an edge is calculated out to 0.4 Å⁻¹ from it, and interpolated smoothly between the calculated directions. The conductivity mass is from the carriers' mean squared speed in those bands, by Boltzmann's weights. Their kT is set to two fifths of the phonons' energy, so that a parabolic band's current would be carried at that energy.", "For the coupling and the range of masses, a band is taken as a parabola in each direction, which understates α and the polaron's mass where it flattens further out. Where it doesn't reach the phonons' energy, the parabola is fitted where it comes nearest to that, and is rough. In the coupling, a split-off band counts by its Boltzmann factor at 300 K, or is left out if it's over 0.04 eV away and flat in some direction. A polaron's mass is the conductivity mass times the factor that Feynman's whole solution gives for the ellipsoid that best fits its band.", "The remaining notes are on the crystal's structure and ground state.", "The crystal's relaxation moved far from the starting structure."]}, "run_times": {"this_property": ["r²SCAN DFPT Γ-point phonons, permittivity and Born charges with their ground state (12 atoms, 72 k-points, further k-points of its own for the field's response): 23 s on 16 vCPUs (AMD EPYC).", "r²SCAN single point with band energies, 2 runs (12 atoms, 72 k-points, bands at 105 k-points): 14 to 15 s each on 4 vCPUs (AMD EPYC).", "Together these used 8.1 vCPU-minutes."]}}